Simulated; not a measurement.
{"formula": "CuAs2O6", "space_group": "C2/m", "property": "altermagnetism and spin splitting", "method": {"name": "r²SCAN+U (U = 3 eV on Cu)", "program": "dft", "known_error": "Its classing of a given order agreed with a second analysis for all 137 antiferromagnets in our tests, so it is as sure as the calculated order and structure."}, "notes": ["In the calculated order, spins are opposed in all of the Cu–Cu pairs at 4.51 Å and in none at 4.74 Å. The real crystal's pattern can be another.", "The remaining notes are on the crystal's structure and ground state.", "In our tests on ten oxides and oxychlorides of divalent Cu, the gap in r²SCAN with a U missed measured ones by 0.4 eV on average, and was from 1.0 too narrow to 0.4 too wide.", "r²SCAN+U can choose the wrong magnetic order, or give one to a crystal that really has none.", "With a U, an order of the d orbitals can distort a crystal far more than it really does."], "caution": "The crystal's structure or ground state is in some doubt; see the notes after the results.", "structure": {"cell": {"a": 4.738, "b": 8.378, "c": 4.507, "beta": 94.78}, "sites": [["Cu", "2a", 0, 0, 0], ["As", "4h", 0, 0.3319, 0.5], ["O", "4i", 0.3474, 0, 0.2738], ["O", "8j", 0.1992, 0.182, 0.724]], "relaxed_in": "r²SCAN+U (U = 3 eV on Cu)", "starting_structure": "a calculated one, made by putting other elements into a structure from the Materials Project or the Crystallography Open Database and relaxing it with the learned potential PET-OMat"}, "values": {"is_altermagnet": false, "largest_spin_moment_within_a_sphere_μB": 0.78}, "ground_state": {"method": "r²SCAN+U", "program": "dft", "energy_above_hull_meV_per_atom": 0, "magnetic_order": "antiferromagnetic"}, "notes_on_the_results": {"notes": ["It isn't an altermagnet, since a translation takes one spin's atoms to the other's, which makes the two spins' bands the same at every k-point. None of the orders that were searched is one.", "The remaining notes are on the crystal's structure and ground state.", "The crystal's relaxation began in space group P-31m with 9 atoms in the primitive cell, and didn't keep that symmetry.", "Learned potentials relaxed some other structures of this formula and put them higher, and DFT didn't calculate them, so one may still be lower."]}}